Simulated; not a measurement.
{"formula": "Li3SmTb2S6", "space_group": "C2/m", "property": "band gap", "method": {"name": "HSE06, without phonons or spin–orbit coupling", "program": "our DFT code", "known_error": "In our tests on six semiconductors with 4f electrons in the core, HSE06's gap was narrower than the measured one, mostly an edge of absorption, by 0.35 eV on average and by up to 0.6."}, "notes": ["Real 4f levels can lie within the gap, and absorb light below it.", "Coordinates of k are in the reciprocal axes of the conventional cell.", "The remaining notes are on the crystal's structure and ground state.", "Sm and Tb are calculated as trivalent, with their 4f electrons held in the core, so those moments and levels are left out. Their PAW files are pslibrary's, regenerated with an added f projector that was set by agreement with VASP.", "Sm's empty 4f level may really lie below the conduction band, and narrow the gap."], "structure": {"cell": {"a": 6.84, "b": 11.85, "c": 6.593, "beta": 110.21}, "sites": [["Li", "2a", 0, 0, 0], ["Li", "4g", 0, 0.3308, 0], ["Sm", "2d", 0, 0.5, 0.5], ["Tb", "4h", 0, 0.1665, 0.5], ["S", "4i", 0.246, 0, 0.7519], ["S", "8j", 0.2475, 0.1689, 0.2488]], "relaxed_in": "r²SCAN", "starting_structure": "a calculated one from the Alexandria database"}, "values": {"band_gap_eV": 2.76, "gap_type": "indirect", "valence_top_at": "Γ", "conduction_bottom_at": "zone-boundary point k = (0, 1, 0)", "least_direct_gap_eV": 3.26, "least_direct_gap_at": "zone-boundary point k = (0.5, 0.5, −0.5)"}, "ground_state": {"method": "r²SCAN", "program": "our DFT code", "energy_above_hull_meV_per_atom": 1, "band_gap_eV": 2.25, "magnetic_order_without_4f_moments": "none"}, "run_times": {"this_property": ["Our DFT code, HSE06 single point with band energies (12 atoms, 36 k-points, bands at 3 k-points): 1.7 min on 16 vCPUs (Intel Xeon)."]}}